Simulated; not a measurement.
{"formula": "C16H10ClN3O2Zn", "space_group": "P2_1/m", "property": "relaxed structure and formation energy", "method": {"name": "r²SCAN+rVV10", "program": "dft", "known_error": "On molecular and organic crystals with hydrogen in our tests, none with a Hubbard U, it put 14 formation energies 0.1 eV per atom below their measured enthalpies, and made volumes 5% too small, on average. Its competing phases and elements may have used any of our builds. Put on one zero, their energies agreed within 0.13 meV per atom in nine of ten, but about one magnetic run in fifty ended in another state."}, "notes": ["The hull is built from a list of measured and predicted phases of these elements, in the same method. Most of those were relaxed by a learned potential and then loosely by DFT, which in a few left the potential's cell as it was.", "The formation energy leaves out zero-point energy, which matters with so much hydrogen.", "An organic compound can lie far above the hull and still keep, since its bonds change only over high barriers.", "The groups are judged by their atoms' distances, and leave out bonds to metals.", "A label such as C1 counts that element's sites, in the structure's order.", "The formation energy is relative to hcp Zn, graphite, O₂ molecules, N₂ molecules, H₂ molecules and Cl₂ molecules.", "Our list of phases has no other structure of this formula, so none was compared.", "The gap in r²SCAN+rVV10 is typically 20 to 30% too narrow, by our tests."], "structure": {"cell": {"a": 6.27, "b": 13.008, "c": 8.235, "beta": 102.86}, "sites": [["Zn", "2e", 0.2099, 0.25, 0.2537], ["C", "2e", 0.4534, 0.25, 0.0459], ["C", "2e", 0.6283, 0.25, 0.9487], ["C", "4f", 0.0173, 0.567, 0.2294], ["C", "4f", 0.1099, 0.029, 0.2172], ["C", "4f", 0.1167, 0.6612, 0.1786], ["C", "4f", 0.1491, 0.6106, 0.6701], ["C", "4f", 0.1708, 0.0717, 0.7062], ["C", "4f", 0.2535, 0.5183, 0.6557], ["C", "4f", 0.2865, 0.6579, 0.0939], ["O", "4f", 0.384, 0.1657, 0.0888], ["N", "2e", 0.9656, 0.25, 0.7812], ["N", "4f", 0.029, 0.1167, 0.2655], ["H", "4f", 0.2118, 0.6806, 0.6279], ["H", "4f", 0.2469, 0.1451, 0.6937], ["H", "4f", 0.2543, 0.0383, 0.1678], ["H", "4f", 0.3513, 0.5865, 0.0576], ["H", "4f", 0.398, 0.5186, 0.6041], ["Cl", "2e", 0.4614, 0.25, 0.4959]], "relaxed_in": "r²SCAN+rVV10", "before_relaxation": {"source": "a measured one from the Crystallography Open Database", "space_group": "P2_1/m", "cell": {"a": 6.377, "b": 13.005, "c": 8.509, "beta": 101.06}, "sites": [["Zn", "2e", 0.2226, 0.25, 0.2635], ["C", "2e", 0.4612, 0.25, 0.0527], ["C", "2e", 0.6321, 0.25, 0.9533], ["C", "4f", 0.0224, 0.5665, 0.2296], ["C", "4f", 0.1147, 0.0289, 0.2204], ["C", "4f", 0.1197, 0.6613, 0.1769], ["C", "4f", 0.1377, 0.61, 0.6663], ["C", "4f", 0.1623, 0.0705, 0.7066], ["C", "4f", 0.2425, 0.5189, 0.6555], ["C", "4f", 0.2847, 0.6583, 0.0904], ["O", "4f", 0.3941, 0.1674, 0.0958], ["N", "2e", 0.9606, 0.25, 0.7805], ["N", "4f", 0.0388, 0.1175, 0.2704], ["H", "4f", 0.1916, 0.6694, 0.6279], ["H", "4f", 0.2308, 0.1329, 0.6986], ["H", "4f", 0.2375, 0.0324, 0.1767], ["H", "4f", 0.3379, 0.5957, 0.0625], ["H", "4f", 0.3671, 0.5177, 0.6139], ["Cl", "2e", 0.4598, 0.25, 0.4959]]}}, "values": {"formation_energy_eV_per_atom": -0.179, "energy_above_hull_meV_per_atom": 216, "cohesive_energy_eV_per_atom": 5.32, "band_gap_eV": 2.69, "gap_is_direct": false, "least_direct_gap_eV": 2.82, "density_g_per_cm3": 1.91, "volume_Å3_per_atom": 9.92, "magnetic_order": "none", "covalent_groups_of_non_metals_per_formula_unit": {"C16H10N3O2": 1}, "dimensions_of_bonding": 1, "is_polar": false, "nearest_neighbours_Å": {"C–H": 1.08, "C–O": 1.26, "C–N": 1.34, "C–C": 1.38, "Zn–N": 2.09, "Zn–Cl": 2.25}, "neighbours": {"Zn": "2 N at 2.09 Å, 2 O at 2.21 Å and 1 Cl at 2.25 Å [distorted ZnN₂O₂Cl square pyramid]", "C1": "2 O at 1.26 Å (121° apart) and 1 C at 1.49 Å", "C2 and C3": "3 C at 1.39 to 1.49 Å", "C4 and C6": "1 H at 1.08 Å, 1 N at 1.34 Å and 1 C at 1.39 Å (N–C–C 122 to 123°)", "C5": "1 N at 1.34 Å and 2 C at 1.40 and 1.48 Å", "C7, C8 and C9": "1 H at 1.08 Å and 2 C at 1.38 to 1.40 Å (C–C–C 119 to 120°)", "O": "1 C at 1.26 Å and 1 Zn at 2.21 Å (C–O–Zn 89°)", "N1": "2 C at 1.34 Å (120° apart)", "N2": "2 C at 1.34 Å (118° apart) and 1 Zn at 2.09 Å", "H1, H2, H3, H4 and H5": "1 C at 1.08 Å", "Cl": "1 Zn at 2.25 Å"}, "lowest_mixture_of_other_formulas": [{"formula": "C", "share_of_atoms": 0.47}, {"formula": "NH4CH2O2N", "space_group": "Ibam", "share_of_atoms": 0.167, "formation_energy_eV_per_atom": -0.731, "structure_is_from": "the Materials Project"}, {"formula": "NH4Cl", "space_group": "P-43m", "share_of_atoms": 0.151, "formation_energy_eV_per_atom": -0.706, "structure_is_from": "the Materials Project"}, {"formula": "Zn2(NH3)2(NH2)3Cl", "space_group": "P2_12_12", "share_of_atoms": 0.101, "formation_energy_eV_per_atom": -0.512, "structure_is_from": "OQMD"}, {"formula": "NH3·H2O", "space_group": "Pbca", "share_of_atoms": 0.071, "formation_energy_eV_per_atom": -0.675}, {"formula": "ZnO", "space_group": "P6_3mc", "share_of_atoms": 0.04, "formation_energy_eV_per_atom": -1.665, "structure_is_from": "the Materials Project"}], "energy_above_that_mixture_meV_per_atom": 216}, "measured": ["Measured at an unlisted temperature: a = 6.377 Å, b = 13.005 Å, c = 8.509 Å and β = 101.06° (Li et al., Journal of Solid State Chemistry, 2013; COD 1562763). The relaxed volume is 5.5% smaller. In the measured cell, the relaxed fractional coordinates put every atom but H within 0.11 Å of its measured place, and every H within 0.23 Å. A measured place of H is often rough, above all where it was found with X-rays, which hardly see H and put it too near the atom that it is bonded to."], "notes_on_the_results": {"notes": ["DFT reaches this structure both by itself and after a learned potential has taken the relaxation's first steps. No distortion of lower symmetry was looked for, except any that an order of spins or orbitals brings, so the crystal may be unstable against one.", "Its volume ends 5% smaller than in the measured structure from which it began. The calculation leaves out thermal and zero-point expansion.", "The strongest bonds, judged by their lengths, form chains, and the shortest contact between those is H–H at 2.41 Å. Between atoms other than H it is C–N at 3.22 Å.", "No moments survive from a start with parallel spins.", "The band gap is indirect, from the zone-boundary point k = (0.5, 0, −0.5) to the zone-boundary point k = (0.5, 0, 0). The least direct gap lies at a point near k = (0.5, 0, −0.3). Here k is in the reciprocal axes of the conventional cell."]}, "run_times": {"relaxation_and_ground_state": ["The learned potential PET-MAD, first guess at the structure, which DFT may not use (66 atoms): 42 s on 4 vCPUs (AMD EPYC).", "r²SCAN+rVV10 single point, 2 runs (66 atoms, 20 k-points, spin-polarised): 19 to 21 s each on 16 vCPUs (AMD EPYC).", "r²SCAN+rVV10 relaxation, 5 runs (66 atoms): from 15 s (20 k-points, 2 steps) to 45 s (20 k-points, 13 steps) on 16 vCPUs (AMD EPYC), summing to 2.1 min.", "r²SCAN+rVV10 single point with band energies, 3 runs (66 atoms, 20 k-points): from 18 s (bands at 20 k-points) to 33 s (bands at 70 k-points) on 16 vCPUs (AMD EPYC), summing to 70 s.", "Together these used 66 vCPU-minutes."]}}